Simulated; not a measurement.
{"formula": "NaGdSe2", "space_group": "R-3m", "property": "electronic permittivity and Born charges", "method": {"name": "HSE06 perturbation theory, with the ions held, on the structure from r²SCAN+rVV10, in its magnetic order and averaged over that order's domains", "program": "dft", "known_error": "In our tests of HSE06 on 15 magnetic insulators, beside four in which it gave no value or didn't finish, the electronic permittivity was typically 6% from the measured one, and no crystal's mean error was much over 10%, except in two compounds of Eu, whose values were 20 and 51% too high."}, "notes": ["The indices and the reflectance, at normal incidence, hold well below the gap and above the vibrations, and the polarisability is by Clausius and Mossotti's relation. A single permittivity is a mean over directions, and the single index and the reflectance follow from the mean electronic permittivity. The principal indices are listed lowest first, and the birefringence is their spread.", "Tensors have x along a and y in the plane of a and b, and a Born tensor is that of the atom at its site's listed position, with a row for each direction of the field.", "The structure's stability wasn't tested in HSE06.", "The remaining notes are on the crystal's structure and ground state.", "The gap in r²SCAN+rVV10 is typically 20 to 30% too narrow, by our tests.", "r²SCAN+rVV10 can choose the wrong magnetic order, or give one to a crystal that really has none."], "values": {"electronic_permittivity": 5.4, "refractive_index": 2.32, "principal_refractive_indices": [2.138, 2.412, 2.412], "birefringence": 0.274, "reflectance_below_the_gap": 0.159, "electronic_polarisability_Å3_per_formula_unit": 14.6, "electronic_permittivity_tensor": [[5.82, 0, 0], [0, 5.82, 0], [0, 0, 4.57]], "born_charges_e": [{"site": "Na", "mean": 1.27, "tensor": [[1.08, 0, 0], [0, 1.08, 0], [0, 0, 1.65]]}, {"site": "Gd", "mean": 3.5, "tensor": [[4.24, 0, 0], [0, 4.24, 0], [0, 0, 2.01]]}, {"site": "Se", "mean": -2.38, "tensor": [[-2.66, 0, 0], [0, -2.66, 0], [0, 0, -1.83]]}]}, "structure": {"cell": {"a": 4.155, "c": 20.582}, "sites": [["Na", "3a", 0, 0, 0], ["Gd", "3b", 0, 0, 0.5], ["Se", "6c", 0, 0, 0.2451]], "relaxed_in": "r²SCAN+rVV10", "starting_structure": "a calculated one from the Materials Project"}, "ground_state": {"method": "r²SCAN+rVV10", "program": "dft", "energy_above_hull_meV_per_atom": 0, "magnetic_order": "antiferromagnetic"}, "run_times": {"this_property": ["HSE06 single point (8 atoms, 24 k-points, spin-polarised): 19 s on 16 vCPUs (AMD EPYC).", "HSE06 DFPT permittivity and Born charges with their ground state (8 atoms, 24 k-points, 256-point k-mesh for the field's response in a reduced basis, 384-point k-mesh for the sum of the electric susceptibility, 12-point k-mesh for the exact exchange in that response, spin-polarised): 38 min on 32 vCPUs (Intel Xeon).", "Together these used 20 vCPU-hours."]}}